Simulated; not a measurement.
{"step": "AlF2I* → AlF2* + I*", "face": "NiAl(110)", "about": "Part of a network of reactions for the thermal atomic layer deposition of NiAl on itself. The slab was cut from the crystal at rev-vdW-DF2's lattice (a = 2.881 Å), and is 6.2 Å thick, with its lowest 50% of atoms held and Al and Ni outermost. In rev-vdW-DF2 it had the lowest surface energy of 8 endings of 5 low-index faces that aren't polar, each in its smallest cell, at chemical potentials midway between those of the film's equilibria with its two neighbouring solids. In rev-vdW-DF2's tests of this slab with Cl, CO and an adatom, a finer k-mesh than the energies' moved an energy of adsorption by up to 0.02 eV (1.2%), a wider cell (where the site was the same) by 0.01 eV (1.1%), and more held layers by 0.04 eV (2.9%), where the percentages are of those energies' mean size.", "method": "Plane-wave PAW DFT in our DFT code. rev-vdW-DF2 made the structures and vibrations, from starts that learned potentials proposed, and r²SCAN+rVV10, optB88-vdW and RPBE are single points on those structures. optB88-vdW is close kin to rev-vdW-DF2, so their agreement shows little, and RPBE has no dispersion, so it binds large fragments too weakly. A star marks what is adsorbed. Each fragment is alone in its cell on a clean face, where a film that grows is crowded and rough. Energies are electronic, with no zero-point energy unless they say so. The slab is Al32Ni32, with its lowest 32 atoms held, in a cell of 0.94 nm² by 22.5 Å, with a dipole correction. Its k-mesh is 2×2 shifted for structures and 3×3 for energies, which are extrapolated from a Gaussian smearing of 0.2 eV. Each energy had a search for lower electronic states. rev-vdW-DF2's also tested for a magnet, and the other methods have spin only where it found one. Wavenumbers are with the slab held still, so by the reduced mass the stretch of a bond to one of its atoms is too low, by up to about half where that atom is much the lighter. Reactants and products are each at their lowest found, and apart, from runs that aren't among those timed here. Free molecules and solids were relaxed in rev-vdW-DF2 too, in cells and meshes of their own, and each method has one cutoff for them and the slab. Atoms count as bonded within 1.22 times the sum of their covalent radii plus 0.1 Å, and hollows of different stacking aren't told apart.", "search": "The learned potential PET-MAD began 18 scans and 40 guesses with the bonds half made, and refined the lowest, which it also tried at 24 other places. Another learned potential climbed from 32 copies of the lowest tops. DFT tried 2 of the lowest paths, and a lower one may exist. Moves between sites and conformers are taken to be faster than the step. One calculator jumped between all these structures, which is the likely cause of any warning on its trajectory's energy.", "known_errors": ["Against 15 barriers of small molecules on Ru, Rh, Ir and NiAl, derived from measurements (three are those of functionals that match molecular beams, one of them RPBE), the mean absolute error was 0.41 eV (46% of the mean size) in rev-vdW-DF2, 0.50 (55%) in r²SCAN+rVV10, 0.35 (39%) in optB88-vdW and 0.16 (18%) in RPBE. On average rev-vdW-DF2 put the 7 from the gas 0.56 eV (77%) too low, the 5 splittings on the surface 0.29 eV (31%) too low and the 3 recombinations 0.28 eV (22%) too high. In rev-vdW-DF2, 29 differences between them of over 0.2 eV (0.87 on average) were 58% off, and 86% had the right sign. So rev-vdW-DF2 missed our pass mark (0.2 eV and 25%, with differences under 50% off and 85% right in sign). RPBE met it. Trends between faces are barely tested. No measured case had a halogen, a precursor or a large ligand, or was on Mo or a silicide.", "In all 26 whole reactions that were checked against tabulated enthalpies (of metal halides, carbonyls and RuO₄), all four methods put the way from the gaseous precursor to the film too far uphill, by a mean 1.6 to 1.9 eV a molecule (47% to 57% of the mean size). Their spread doesn't show this error, and how it's shared among the steps is unknown.", "A random 162 steps were searched again on PET-MAD alone, about three times as hard and from another seed. In rev-vdW-DF2 its top was over 0.1 eV lower (about 14% of a typical barrier) in 24, and that much higher in 11. Only 10 of the lower ones were converged saddles that lead to the products, and those were at most 0.5 eV lower.", "As a test of the program alone, VASP made r²SCAN+rVV10 single points on the same structures for 1099 steps of smaller fragments without spin. Its barriers differed from our DFT code's by a mean 0.004 eV (0.6% of their mean size), and by at most 0.03."], "outcome": "The top is a saddle that was converged on DFT's forces, with a negative curvature along its mode. DFT relaxations from its two sides gave the structures before and after it. Those could stop at 0.05 eV/Å, so either may be a shelf and no true minimum. The Al–I distance is already 3.34 Å in the minimum before this saddle, as such a bond is stretched in the reactant too.", "top_above_the_reactants_eV": {"rev-vdW-DF2": 0.15, "r²SCAN+rVV10": 0.23, "optB88-vdW": 0.11, "RPBE": 0.09, "range": "0.14 eV, 97% of their mean size (0.12 eV without RPBE)"}, "top_above_the_free_molecule_eV": {"rev-vdW-DF2": -1.93, "r²SCAN+rVV10": -2.23, "optB88-vdW": -1.91, "RPBE": -1.0, "range": "1.23 eV, 70% of their mean size (0.32 eV without RPBE)", "signs": "agree"}, "reaction_energy_eV": {"rev-vdW-DF2": -0.07, "r²SCAN+rVV10": -0.06, "optB88-vdW": -0.06, "RPBE": -0.12, "range": "0.06 eV, of values near zero (0.01 eV without RPBE)", "signs": "agree"}, "rates": {"about": "By transition-state theory, at kT/h over the highest in free energy of the top and the two sides, with no tunnelling, diffusion or count of equivalent paths. Where two fragments meet, a constant is per site, and is to be multiplied by both coverages. The adsorbate's atoms vibrate harmonically on a rigid slab, with imaginary modes and those under 50 cm⁻¹ raised to that, which understates the entropy of what is loosely bound.", "°C": [200, 300, 400], "forward": {"rev-vdW-DF2_zero_point_change_to_the_top_eV": -0.01, "rev-vdW-DF2_prefactor_over_the_top_at_300_°C_per_s": "2.2e+12", "log10_rate_constant_per_s": {"rev-vdW-DF2": [10.8, 11.1, 11.3], "r²SCAN+rVV10": [9.9, 10.4, 10.7], "optB88-vdW": [11.2, 11.4, 11.6], "RPBE": [11.4, 11.6, 11.7], "range": [1.5, 1.2, 1.0], "range_without_RPBE": [1.3, 1.0, 0.9]}}, "backward": {"rev-vdW-DF2_zero_point_change_to_the_top_eV": 0.0, "rev-vdW-DF2_prefactor_over_the_top_at_300_°C_per_s": "1.6e+12", "log10_rate_constant_per_s": {"rev-vdW-DF2": [9.9, 10.3, 10.6], "r²SCAN+rVV10": [9.2, 9.7, 10.1], "optB88-vdW": [10.4, 10.7, 11.0], "RPBE": [10.0, 10.4, 10.7], "range": [1.2, 1.0, 0.9], "range_without_RPBE": [1.2, 1.0, 0.9]}}, "from_the_gas": {"about": "Of an ideal gas that is trapped at every collision, and then either leaves or takes this step, on 15 sites a nm².", "collisions_per_site_and_s_at_10_Pa": [5800.0, 5300.0, 4900.0], "log10_chance_per_collision": {"rev-vdW-DF2": [0.0, 0.0, 0.0], "r²SCAN+rVV10": [0.0, 0.0, 0.0], "optB88-vdW": [0.0, 0.0, 0.0], "RPBE": [0.0, 0.0, 0.0], "range": [0.0, 0.0, 0.0], "range_without_RPBE": [0.0, 0.0, 0.0]}}}, "in_rev-vdW-DF2": {"apart": {"AlF2I*": "Al to 2 Al and 2 Ni; F to 1 Al; I to 2 Al and 2 Ni", "AlF2*": "Al to 2 Al and 2 Ni; F to 1 Al", "I*": "I to 2 Al and 2 Ni"}, "along_the_path": {"before": {"eV_against_the_top_on_the_structures_mesh": -0.14, "parting_Al1–I4_Å": 3.34, "bonded": "Al to 2 Al and 2 Ni; F to 1 Al; I to 2 Al and 2 Ni"}, "top": {"eV_against_the_top_on_the_structures_mesh": 0.0, "parting_Al1–I4_Å": 4.02, "bonded": "Al to 2 Al and 2 Ni; F to 1 Al; I to 1 Al and 1 Ni"}, "after": {"eV_against_the_top_on_the_structures_mesh": -0.03, "parting_Al1–I4_Å": 4.7, "bonded": "Al to 2 Al and 2 Ni; F to 1 Al; I to 2 Al and 1 Ni"}}, "at_the_top": {"bonds_to_the_slab_Å": {"Al1–Ni(s)": [2.38, 2.49], "Al1–Al(s)": [2.74, 2.88], "F2–Al(s)": [1.95], "I4–Ni(s)": [2.65], "I4–Al(s)": [2.78]}, "own_bonds_Å": {"Al1–F2": 1.79, "Al1–F3": 1.66}, "bader_charge_e": -0.29, "bader_charges_e": {"Al1": 1.99, "F2": -0.95, "F3": -0.87, "I4": -0.45}, "work_function_eV": {"clean": 4.89, "with_it": 5.31}, "d_band_centre_of_the_bonded_atoms_when_clean_eV": -1.53, "largest_move_of_a_slab_atom_Å": 0.21, "wavenumbers_cm-1": "20i 49 63 92 105 125 152 165 218 315 536 822", "structure_Å": "Al1 0.00 0.00 1.84; F2 -1.52 0.93 2.05; F3 0.60 -0.42 3.33; I4 -2.92 -2.73 2.33; Al(s) -1.83 1.12 0.14; Al(s) 1.68 -1.38 -0.04; Ni(s) 0.80 1.00 -0.17; Ni(s) -0.77 -1.23 -0.18; Al(s) -3.39 -1.28 0.00; Ni(s) -2.53 -3.71 -0.10"}}, "notes": ["No barrier was sought between the gas and its adsorbed state."], "doubts": ["Some of these results are doubtful; see the notes after them."], "notes_on_the_results": {"doubts": ["AlF2I* is 0.14 eV higher in rev-vdW-DF2 in the lowest pose found with no bond past the usual limit."]}, "run_times": ["a search for a fragment's poses with the learned potential PET-MAD (68 atoms): 547 s on 16 vCPUs (AMD EPYC).", "a search for a step's saddles with the learned potential PET-MAD (68 atoms): 1,226 s on 16 vCPUs (AMD EPYC).", "rev-vdW-DF2 search for a saddle and its ends in our DFT code, with the learned potential PET-MAD choosing the steps, 6 runs (68 atoms): 216 to 1,641 s each on 16 vCPUs (AMD EPYC).", "rev-vdW-DF2 relaxation of a slab in our DFT code (64 atoms): 23 s on 16 vCPUs (AMD EPYC).", "rev-vdW-DF2 single point on a slab in our DFT code, with a search for lower electronic states, 3 runs (64 to 68 atoms): 11 to 213 s each on 16 vCPUs (AMD EPYC).", "r²SCAN+rVV10 single point on a slab in our DFT code, with a search for lower electronic states, 2 runs (64 to 68 atoms): 71 to 120 s each on 16 vCPUs (AMD EPYC).", "optB88-vdW single point on a slab in our DFT code, with a search for lower electronic states, 2 runs (64 to 68 atoms): 18 to 43 s each on 16 vCPUs (AMD EPYC).", "RPBE single point on a slab in our DFT code, with a search for lower electronic states, 2 runs (64 to 68 atoms): 17 to 29 s each on 16 vCPUs (AMD EPYC).", "searches for saddles and their ends with a learned potential, and not DFT (68 atoms): 6 s on one shared H100.", "rev-vdW-DF2 force constants of an adsorbate by finite differences in our DFT code (68 atoms): 269 s on 16 vCPUs (AMD EPYC)."]}